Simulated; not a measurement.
{"formula": "Mn2CrGa", "space_group": "Fm-3m", "property": "magnetic moments under pressure", "method": {"name": "r²SCAN, from cells of slightly less and more volume with the shape and atoms relaxed, at 0 K", "program": "dft", "known_error": "In our tests of r²SCAN on three strongly magnetic metals, the net moment's fall with pressure was within 12% of the measured one in two of them, but three times too small in YFe₂, and in 29 crystals whose d ln m/d ln V was 1 or more, another meta-GGA found no magnetic order in half, and typically differed by a factor of two in the rest."}, "notes": ["r²SCAN can give V, Cr or Mn moments that are too large, or that the real metal lacks, and may then make it far too soft. In one test, on ten metals in which a third or more of the atoms were of those elements and had at least 1 μB, three bulk moduli were 24 to 43% below the measured ones, and the rest within 18%.", "The remaining notes are on the crystal's structure and ground state.", "r²SCAN can give a metal moments that are too large, or that the real one lacks, and can choose the wrong order.", "r²SCAN's large moments on Mn made several metals' volumes over 5% too large in our tests."], "values": {"log_moment_slope_with_log_volume": 0.67, "hydrostatic_bulk_modulus_GPa": 92.6}, "structure": {"cell": {"a": 6.141}, "sites": [["Mn", "8c", 0.25, 0.25, 0.25], ["Cr", "4a", 0, 0, 0], ["Ga", "4b", 0.5, 0.5, 0.5]], "relaxed_in": "r²SCAN", "starting_structure": "a calculated one from the Alexandria database"}, "ground_state": {"method": "r²SCAN", "program": "dft", "energy_above_hull_meV_per_atom": 0, "magnetic_order": "ferrimagnetic"}, "notes_on_the_results": {"notes": ["With 2% less and more volume (steps of 0.02 in ln V), and the shape and atoms relaxed, in the same magnetic order, the pressure changes by +1.93 and −1.78 GPa, which is a bulk modulus of 92.6 GPa.", "The integral of the spin density's size, which is 2.88 μB per atom, changes by −1.38% when squeezed and by +1.31% when stretched, so d ln m/d ln V is 0.67. The net moment changes by −0.001 and +0.003 μB per formula unit."]}, "run_times": {"this_property": ["r²SCAN relaxation in a fixed cell, 3 runs (4 atoms, 15×15×15 k-mesh, spin-polarised, 1 step): 5 to 8 s each on 16 vCPUs (AMD EPYC), summing to 21 s."]}}